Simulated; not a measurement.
{"formula": "Sc4AuSbO", "space_group": "Cmcm", "property": "Mössbauer parameters", "of": {"nucleus": "197Au"}, "method": {"name": "r²SCAN", "program": "dft", "known_error": "Those of linear gold(I) were 11 to 38% too small, and those of square-planar gold(III) up to 1.9 mm/s off, most of all where the measured one is near zero."}, "notes": ["Spin–orbit coupling is left out, which can move the gradients at and beside Au and Sb. In our tests it moved some heavy elements' by next to nothing, and Bi's in Bi₂Se₃ by over half.", "The line was fitted to shifts from −1.47 to +2.45 mm/s, so one outside that range may be further off."], "values": {"sites": {"Au": {"isomer_shift_mm_per_s": null, "quadrupole_splitting_mm_per_s": 0.89, "Vzz_1e21_V_per_m2": 8.4, "asymmetry": 0.13, "Vzz_axis": "along b (towards a neighbouring Sc)"}}}, "structure": {"cell": {"a": 6.018, "b": 14.889, "c": 6.032}, "sites": [["Sc", "4c", 0, 0.0645, 0.25], ["Sc", "4c", 0, 0.4105, 0.25], ["Sc", "8d", 0.25, 0.25, 0], ["Au", "4c", 0, 0.8811, 0.25], ["Sb", "4c", 0, 0.6065, 0.25], ["O", "4c", 0, 0.2564, 0.25]], "relaxed_in": "r²SCAN", "starting_structure": "a calculated one from the Alexandria database"}, "ground_state": {"method": "r²SCAN", "program": "dft", "energy_above_hull_meV_per_atom": 71, "magnetic_order": "none"}, "notes_on_the_results": {"notes": ["The parameters are for atoms at rest. Velocities are for the γ ray of 77.3 keV. The splitting has the sign of eQVzz, for the ground level's tabulated quadrupole moment Q of +547 mb (Stone, IAEA, INDC(NDS)-0833, 2021).", "At Au the isomer shift comes out as +6.07 mm/s.", "By Löwdin's projections in the DFT code, Au's d orbitals hold 9.53 electrons, and dxy + dx²−y² − (dxz + dyz)/2 − dz² is +0.05, with z along the axis of Vzz. These counts move charge from anions to cations, so they compare only between sites with like neighbours, and to about 0.03 electron. A positive imbalance makes Vzz more positive, but uneven p orbitals, which aren't counted, often outweigh it.", "The isomer shift is against a source in Pt, from the density at the nucleus by a straight line that is fitted to the measured shifts of 12 sites. It misses those by nearly a fifth of their range, so the shift isn't given as a value."]}, "run_times": {"this_property": ["r²SCAN single point with electric field gradients (14 atoms, 864 k-points): 2.1 min on 4 vCPUs (Intel Xeon).", "r²SCAN single point with electric field gradients on a coarser k-mesh as a check (14 atoms, 320 k-points): 75 s on 4 vCPUs (Intel Xeon).", "r²SCAN single point (14 atoms, 320 k-points): 19 s on 16 vCPUs (AMD EPYC).", "Together these used 18 vCPU-minutes."]}}